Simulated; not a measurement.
{"formula": "C6H8N2O6", "space_group": "C2/c", "property": "spin–orbit splittings at the band edges", "method": {"name": "r²SCAN with spin–orbit coupling", "program": "dft", "known_error": "In our tests on 11 semiconductors with no atom heavier than tellurium, r²SCAN's split-off energies were typically 5% under the measured ones (in Carrier and Wei, arXiv:cond-mat/0403409), while its gaps are usually too narrow, and its spin splittings have had only one test against measurement (Sakano et al., arXiv:1205.3005)."}, "notes": ["The bands, and so the gap, were made self-consistent with spin–orbit coupling, with no atom moved.", "The crystal has an inversion, which with time reversal keeps every level twofold, so no band's spins are split.", "Coordinates of k are in the reciprocal axes of the conventional cell.", "The remaining notes are on the crystal's structure and ground state.", "In a crystal of molecules, the gap in r²SCAN+rVV10 was typically 35 to 45% narrower than by G₀W₀ in our tests."], "structure": {"cell": {"a": 5.251, "b": 12.82, "c": 11.351, "beta": 99.64}, "sites": [["C", "8f", 0.0858, 0.0487, 0.2089], ["C", "8f", 0.0984, 0.2271, 0.216], ["C", "8f", 0.1516, 0.0461, 0.6428], ["H", "8f", 0.0527, 0.2488, 0.5438], ["H", "8f", 0.0731, 0.3485, 0.9123], ["H", "8f", 0.096, 0.3985, 0.4464], ["H", "8f", 0.187, 0.2982, 0.191], ["O", "8f", 0.0058, 0.1163, 0.8839], ["O", "8f", 0.0646, 0.3246, 0.544], ["O", "8f", 0.1198, 0.4582, 0.3879], ["N", "8f", 0.1822, 0.1383, 0.1763]], "relaxed_in": "r²SCAN+rVV10", "starting_structure": "a measured one from the Crystallography Open Database"}, "values": {"r²SCAN_gap_without_the_coupling_eV": 3.39, "r²SCAN_gap_with_the_coupling_eV": 3.39, "valence_top_at": "zone-boundary point k = (0.5, 0.5, −0.5)", "conduction_bottom_at": "near k = (0.29, 0, −0.13)", "valence_spin_splitting_meV": 0, "valence_spin_splitting_coefficient_α_eV_Å": 0, "conduction_spin_splitting_meV": 0, "conduction_spin_splitting_coefficient_α_eV_Å": 0}, "ground_state": {"method": "r²SCAN+rVV10", "program": "dft", "energy_above_hull_meV_per_atom": 180, "magnetic_order": "none"}, "notes_on_the_results": {"notes": ["Without the coupling, neither edge is a threefold level that lies clear of the other bands, so no split-off energy is given.", "The remaining notes are on the crystal's structure and ground state.", "Its volume ends 7% smaller than in the measured structure from which it began. The calculation leaves out thermal and zero-point expansion.", "Another structure of this formula, in space group P-1, made of separate C₆H₄O₄N₂ and H₂O groups whose atoms are bonded differently, lies 16 meV per atom below the crystal."]}, "run_times": {"this_property": ["r²SCAN single point (44 atoms, 30 k-points): 19 s on 4 vCPUs (Intel Xeon).", "r²SCAN single point (44 atoms, 120 k-points): 11 s on 16 vCPUs (Intel Xeon).", "r²SCAN single point with band energies, 3 runs (44 atoms, 30 k-points): from 11 s (bands at 30 k-points) to 20 s (bands at 67 k-points) on 16 vCPUs (Intel Xeon), summing to 45 s.", "r²SCAN+SOC single point with band energies (44 atoms, 30 k-points, with a search for the band edges over many further k-points): 55 s on 16 vCPUs (Intel Xeon).", "Together these used 31 vCPU-minutes."]}}